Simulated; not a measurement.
{"formula": "NaCdAs", "space_group": "Pnma", "property": "point defect", "of": {"defect": "Cd on As's site"}, "method": {"name": "HSE06 supercell at one k-point, with the atoms held where r²SCAN left them after a search in PBEsol, and corrected for its size", "program": "VASP 6.6.1, with our DFT code for the band gap and the permittivities, and pydefect 0.10.1 for the correction", "known_error": "This sort of defect wasn't checked systematically, but donors' levels deeper than 0.1 eV were 0.3 eV from measured ones on average, and anion vacancies' 0.5 eV; those tests had no host whose gap r²SCAN closes."}, "notes": ["Charges from +1 to −3 were calculated, in a supercell of 48 atoms whose images lie 11.1 Å apart. There, at one mean-value k-point, away from Γ, VASP relaxed 17 defect structures with PBEsol, and then, with r²SCAN, the best at each charge that the defect held. A relaxation stops, often at its first step in the second functional, once it is predicted to gain under 4 meV more in the first or 8 meV in the second, and that gain is counted. One that runs out of steps may have up to 50 meV left. The size correction (after Kumagai and Oba) uses a static permittivity of 22, from our DFT code's perturbation theory with r²SCAN. That functional gives this crystal a direct gap of only 0.09 eV, so the permittivity is a rough one, from a coarse k-mesh that avoids the points of high symmetry.", "A shallow level's depth isn't the hybrid's own, since the model takes its mass and permittivity from the study in r²SCAN."], "caution": "Some of these results are doubtful; see the notes after them.", "values": {"host_band_gap_eV": 0.23, "stable_charges": [1, 0], "transition_levels": [{"charges": "+1/0", "above_valence_band_eV": 0.23, "below_conduction_band_eV": 0.0, "kind": "shallow donor"}]}, "structure": {"cell": {"a": 7.549, "b": 4.461, "c": 8.071}, "sites": [["Na", "4c", 0.018, 0.25, 0.1741], ["Cd", "4c", 0.1507, 0.25, 0.5749], ["As", "4c", 0.2782, 0.25, 0.8912]], "relaxed_in": "r²SCAN", "starting_structure": "a measured one from the Crystallography Open Database"}, "ground_state": {"method": "r²SCAN", "program": "our DFT code", "energy_above_hull_meV_per_atom": 0, "magnetic_order": "none"}, "notes_on_the_results": {"notes": ["VASP then ran HSE06 on two of the defect's structures and on the perfect cell, with the atoms held. Those are the states that were stable in r²SCAN or might become so, and the hybrid hasn't tested any other charge. The valence-band top is the perfect cell's highest level, moved by r²SCAN's step from its k-point to the true top, and the gap of 0.2 eV is HSE06's by our DFT code.", "As the Fermi level rises through the gap, the defect's charge goes from +1 to 0. (+1/0) is shallow: no deeper state of its electron was found, and a hydrogen-like model with a calculated band mass of 0.056 free-electron masses binds it by under 0.01 eV. No negative state was found to be stable in the gap.", "Counting from the valence-band top, the study from r²SCAN's energies, in the same gap, has (+1/0) shallow, under 0.01 eV from the conduction-band bottom by a hydrogen-like model.", "At a charge of +1, it has 4 Cd at 2.74 to 3.09 Å and 5 Na at 3.21 to 3.34 Å, where As had 4 Cd at 2.73 to 2.82 Å and 5 Na at 3.01 to 3.23 Å.", "With so narrow a gap in r²SCAN the bands are far from parabolic, so the band mass is rough, and so is a shallow level's depth. Only the nearest neighbours are listed, so longer bonds may be left out.", "The remaining notes are on the crystal's structure and ground state.", "Learned potentials relaxed some other structures of this formula and put them higher, and DFT didn't calculate them, so one may still be lower.", "In r²SCAN, a gap as narrow as this crystal's is often half the real one, or less."]}, "run_times": {"this_property": ["Our DFT code, r²SCAN single point (12 atoms, 45 k-points): 13 s on 4 vCPUs (AMD EPYC).", "Our DFT code, HSE06 single point (12 atoms, 54 k-points): 41 s on 16 vCPUs (AMD EPYC).", "Our DFT code, HSE06 single point with band energies, 2 runs (12 atoms, 54 k-points, bands at 4 k-points): 80 to 98 s each on 16 vCPUs (AMD EPYC).", "Our DFT code, r²SCAN single point with band energies (12 atoms, 72 k-points, bands at 4 k-points): 19 s on 4 vCPUs (Intel Xeon).", "Our DFT code, r²SCAN DFPT permittivity and Born charges with their ground state (12 atoms, 45 k-points): 3.4 min on 16 vCPUs (AMD EPYC).", "Our DFT code, r²SCAN DFPT Γ-point phonons with their ground state (12 atoms, 45 k-points): 11 min on 16 vCPUs (AMD EPYC).", "pydefect, finite-size charge corrections, 22 runs: 2 to 4 s each on 4 vCPUs, summing to 57 s.", "Its runs, timed or not, include those on the perfect crystal, and the semilocal search for the defect's structures."]}}